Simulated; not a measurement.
{"formula": "LaYIr2Ga2", "space_group": "P-3m1", "property": "orbital make-up of the electronic states", "method": {"name": "r²SCAN, with Löwdin's projections of the states", "program": "our DFT code", "known_error": "In our tests on 61 crystals, our DFT code and VASP agreed within 0.05 eV on a centre and 1 point on a share nine times in ten, but another choice of orbitals often changes a share by 10 to 60% of itself, and typically moves a centre by 0.1 eV, or by 0.3 for an early metal's d and 0.7 for a metal's p."}, "notes": ["Our DFT code projects the states on free atoms' orbitals, made orthogonal by Löwdin's method, and our own script averages over energy, so counts and shares are approximate.", "A shell's centre is the mean energy of the middle 80% of its filled states, over all its element's atoms, and its marks are the means around their 10% and 90% points. Its count includes its share of the bonds, so a formally empty shell has one too.", "Energies are from the Fermi level, and states are counted down to −12 eV, or −17 for La 5d, Y 4d, Ga 4s and Ga 4p. A shell may have gaps between its marks, so its centre is a mean and needn't be a level. Weight in a distant band can pull a mark far out, and the centre too.", "Densities of states are of both spins, and are converged to about 5%, except beside narrow peaks and in dips. Those at the Fermi level are averaged over about 0.1 eV, so beside a steep edge they take in its tail.", "The rest of the states lies in shells that aren't named, such as most elements' outer s, or in no orbital, as between the atoms. Most metals' empty p shells aren't projected on, so their neighbours' counts and shares take in part of that weight.", "The d shells of La and Y are wide enough to take in part of the neighbours' states, so their weight in the filled states and at the Fermi level can be too high.", "The f shell of La is empty in the free atom, so its count is mixed in from other states, and its weight in the filled states and at the Fermi level depends much on the projection.", "These states are calculated without spin–orbit coupling, which would split Ir 5d."], "structure": {"cell": {"a": 4.345, "c": 7.684}, "sites": [["La", "1a", 0, 0, 0], ["Y", "1b", 0, 0, 0.5], ["Ir", "2d", "1/3", "2/3", 0.2714], ["Ga", "2d", "1/3", "2/3", 0.7247]], "relaxed_in": "r²SCAN", "starting_structure": "a calculated one from the Alexandria database"}, "values": {"filled_shells": {"La 5d": {"electrons_per_atom": 2.0, "centre_eV": -2.59, "lower_mark_eV": -6.2, "upper_mark_eV": -0.4}, "La 4f": {"electrons_per_atom": 0.2, "centre_eV": -1.73, "lower_mark_eV": -3.9, "upper_mark_eV": -0.2}, "Y 4d": {"electrons_per_atom": 2.0, "centre_eV": -2.91, "lower_mark_eV": -6.7, "upper_mark_eV": -0.4}, "Ir 5d": {"electrons_per_atom": 8.1, "centre_eV": -2.46, "lower_mark_eV": -3.8, "upper_mark_eV": -1.3}, "Ga 4s": {"electrons_per_atom": 1.2, "centre_eV": -6.85, "lower_mark_eV": -8.0, "upper_mark_eV": -2.5}, "Ga 4p": {"electrons_per_atom": 2.1, "centre_eV": -2.87, "lower_mark_eV": -5.0, "upper_mark_eV": -0.4}}, "states_at_the_fermi_level_per_eV_per_atom": 0.56, "mean_states_per_eV_per_atom_in_ranges_from_the_fermi_level": {"−1.5 to 0 eV": 0.53, "−0.3 to 0 eV": 0.58, "0 to 0.3 eV": 0.6, "0 to 1.5 eV": 0.63}, "shares_at_the_fermi_level_percent": {"Ga 4p": 29, "Ir 5d": 26, "Y 4d": 16, "La 5d": 16, "Ga 4s": 3, "La 4f": 3, "the rest": 8}, "states_at_the_fermi_level_per_eV_per_atom_of_its_element": {"La 5d": 0.52, "La 4f": 0.089, "Y 4d": 0.53, "Ir 5d": 0.43, "Ga 4s": 0.051, "Ga 4p": 0.48}}, "ground_state": {"method": "r²SCAN", "program": "our DFT code", "energy_above_hull_meV_per_atom": 38, "magnetic_order": "none"}, "notes_on_the_results": {"notes": ["Within 1.5 eV of the Fermi level the density of states, per eV and atom and averaged over about 0.1 eV, is highest (0.81) at +0.65 eV. Within 1.5 eV of the Fermi level it is lowest (0.33) at −0.85 eV."]}, "run_times": {"this_property": ["Our DFT code, r²SCAN single point with density of states (6 atoms, 500 k-points, 2,916-point k-mesh for the density of states): 14 s on 16 vCPUs (Intel Xeon)."]}}